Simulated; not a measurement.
{"formula": "YRhGaAl4", "space_group": "P4/mmm", "property": "plasma frequency and Fermi velocity", "method": {"name": "r²SCAN", "program": "The DFT code and BoltzTraP2 26.3.1", "known_error": "In our tests on 28 metals, its plasma frequencies missed the measured ones by 13% in the median and were mostly too high, most of all in the magnets Fe and FeSn, at 1.7 and 2.6 times the measured."}, "notes": ["BoltzTraP2 interpolated the bands from 165 irreducible k-points. The sums over the Fermi surface are at 300 K, without spin–orbit coupling. The plasma frequency is Drude's, unscreened. All electrons are taken to have one mean free path λ, which isn't calculated. Correlations that make electrons heavier are left out."], "structure": {"cell": {"a": 4.257, "c": 6.908}, "sites": [["Y", "1a", 0, 0, 0], ["Rh", "1b", 0, 0, 0.5], ["Ga", "1c", 0.5, 0.5, 0], ["Al", "4i", 0, 0.5, 0.3064]], "relaxed_in": "r²SCAN", "starting_structure": "a calculated one from the Open Quantum Materials Database"}, "values": {"plasma_frequency_eV": 4.88, "rms_fermi_velocity_1e5_m_per_s": 8.08, "resistivity_times_mean_free_path_1e-16_ohm_m2": 17.5, "lowest_plasma_frequency_eV": 3.75, "highest_plasma_frequency_eV": 5.36, "resistivity_times_mean_free_path_along_best_axis_1e-16_ohm_m2": 14.8, "resistivity_times_mean_free_path_along_worst_axis_1e-16_ohm_m2": 27.2}, "ground_state": {"method": "r²SCAN", "program": "dft", "energy_above_hull_meV_per_atom": 43, "magnetic_order": "none"}, "notes_on_the_results": {"notes": ["The plasma frequency is 5.36 eV in the ab plane and 3.75 along c, with a root mean square of 4.88. On their own k-mesh, these sums have 0.25 states per eV and atom at the Fermi level.", "The resistivity times λ is 14.8 × 10⁻¹⁶ Ω m² in the ab plane and 27.2 along c, with a harmonic mean of 17.5."]}, "run_times": {"this_property": ["r²SCAN single point with band energies, 2 runs (7 atoms, 384 k-points): 11 s (bands at 72 k-points) and 12 s (bands at 165 k-points) on 4 vCPUs (AMD EPYC).", "r²SCAN single point with band energies (7 atoms, 384 k-points, bands at 320 k-points): 7 s on 16 vCPUs (AMD EPYC).", "BoltzTraP2, band interpolation and Boltzmann transport, 2 runs (7 atoms, 5 bands): 8 s (72 irreducible k-points) and 9 s (165 irreducible k-points) on 4 vCPUs (AMD EPYC).", "Together these used 4.5 vCPU-minutes."]}}